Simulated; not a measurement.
{"formula": "Ba2Ag4SbAs3", "space_group": "P-4m2", "property": "Mössbauer parameters", "of": {"nucleus": "121Sb"}, "method": {"name": "r²SCAN", "program": "dft", "known_error": "In our tests its isomer shifts missed 16 measured ones by 0.5 mm/s on average, and its quadrupole couplings missed 83 measured ones of various elements, three of them Sb's, by 10% in the median."}, "notes": ["The parameters are for atoms at rest. Velocities are for the γ ray of 37.13 keV. The coupling is eQVzz, for the ground level's tabulated quadrupole moment Q of −543 mb (Stone, IAEA, INDC(NDS)-0833, 2021).", "The isomer shift is against InSb, from the density at the nucleus by a straight line that is fitted to the measured shifts of 16 sites. In our tests that line put InSb itself at +0.47 mm/s, and not at zero. How well it ranks similar crystals hasn't been tested.", "Spin–orbit coupling is left out, which can move the gradients at and beside Sb. In our tests it moved some heavy elements' by next to nothing, and Bi's in Bi₂Se₃ by over half."], "values": {"sites": {"Sb": {"isomer_shift_mm_per_s": -1.65, "quadrupole_coupling_mm_per_s": 13.91, "Vzz_1e21_V_per_m2": -31.7, "asymmetry": 0, "Vzz_axis": "along c"}}}, "structure": {"cell": {"a": 4.631, "c": 11.355}, "sites": [["Ba", "2g", 0, 0.5, 0.2362], ["Ag", "1a", 0, 0, 0], ["Ag", "1b", 0.5, 0.5, 0], ["Ag", "2g", 0, 0.5, 0.6393], ["Sb", "1c", 0.5, 0.5, 0.5], ["As", "1d", 0, 0, 0.5], ["As", "2g", 0, 0.5, 0.8685]], "relaxed_in": "r²SCAN", "starting_structure": "a calculated one from the Alexandria database"}, "ground_state": {"method": "r²SCAN", "program": "dft", "energy_above_hull_meV_per_atom": 37, "magnetic_order": "none"}, "notes_on_the_results": {"notes": ["By Löwdin's projections, Sb's valence shell holds 1.72 s and 3.50 p electrons, of which the p orbital along the axis of Vzz holds 1.38 electrons, and the two across it 1.06 each on average. These counts move charge from anions to cations, so they compare only between sites with like neighbours, and to about 0.03 electron. In our tests such counts followed large changes of a gradient, but not always those of about 10%. In a few test crystals an s electron was worth about −19 mm/s of shift, and a p electron +1."]}, "run_times": {"this_property": ["r²SCAN single point with electric field gradients, 2 runs (10 atoms): 18 s (768 k-points) and 30 s (1,620 k-points) on 16 vCPUs (AMD EPYC).", "r²SCAN single point (10 atoms, 384 k-points): 58 s on 4 vCPUs (AMD EPYC).", "Together these used 17 vCPU-minutes."]}}